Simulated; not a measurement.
{"formula": "MgInGaSe4", "space_group": "I-4", "property": "phonon spectrum", "method": {"name": "harmonic phonons by finite displacements in r²SCAN+rVV10", "program": "The DFT code for the forces and phonopy 4.13 for the dynamical matrices, with our own scripts for the force constants, their interpolation and the sums", "known_error": "In our tests of r²SCAN on insulators without moments, the highest optical frequency at Γ, without any longitudinal shift, was typically 1.3% from the measured one (91 crystals) and the entropy at 298 K 1.2% (62), with nine in ten within about 6 and 4%, but one soft polar mode was 30% too low. Those tests had phonopy's usual interpolation, and not this one, which hasn't been tested against measurement. It's least sure for the softest sound waves, which it can make too stiff or too soft, and so for the displacements, above all in layers, chains or molecules."}, "notes": ["The force constants are from frozen waves at 4 distinct wavevectors, on a superlattice that is at least 11 Å across.", "The LO–TO splitting is from Born charges and ε∞ found by perturbation theory with r²SCAN.", "The optical frequencies at Γ are without the shift of the longitudinal modes.", "The sums over the modes are given whether or not the crystal survives to each temperature, and leave out anharmonicity and thermal expansion.", "An instability between the calculated wavevectors could be missed, as could a weak one to a uniform strain.", "The Debye temperature is that of a Debye spectrum with the same mean frequency, and can lie far from the usual one, which rests on the sound waves.", "Wavevectors q are in the reciprocal axes of the conventional cell.", "The remaining notes are on the crystal's structure and ground state.", "The gap in r²SCAN+rVV10 is typically 20 to 30% too narrow, by our tests."], "structure": {"cell": {"a": 5.873, "c": 10.936}, "sites": [["Mg", "2a", 0, 0, 0], ["In", "2b", 0, 0, 0.5], ["Ga", "2c", 0, 0.5, 0.25], ["Se", "8g", 0.2461, 0.2509, 0.8594]], "relaxed_in": "r²SCAN+rVV10", "starting_structure": "a calculated one from the Alexandria database"}, "values": {"has_imaginary_modes": false, "highest_frequency_cm-1": 312, "optical_frequencies_at_gamma_cm-1": [71, 71, 85, 98, 98, 115, 128, 177, 199, 207, 207, 216, 220, 249, 249, 273, 273, 295], "highest_longitudinal_frequency_at_gamma_cm-1": 312, "frequencies_at_zone_boundary_cm-1": {"q = (1/2, 1/2, 0)": [36, 49, 55, 56, 69, 70, 87, 95, 119, 147, 178, 185, 205, 216, 220, 224, 253, 257, 276, 282, 299], "q = (1/2, 0, 1/2)": [38, 51, 63, 70, 73, 79, 93, 98, 113, 134, 161, 188, 210, 213, 218, 222, 254, 257, 280, 286, 296], "q = (0, 0, 1)": [53, 53, 62, 71, 71, 80, 80, 85, 98, 125, 174, 195, 208, 208, 226, 238, 251, 251, 285, 285, 308]}, "dispersion_cm-1": {"(ζ, 0, 0)": {"ζ = 0": [0, 0, 0, 71, 73, 85, 98, 99, 115, 128, 177, 199, 207, 213, 215, 220, 249, 255, 273, 295, 303], "ζ = 1/4*": [28, 32, 40, 68, 74, 80, 96, 99, 116, 128, 172, 194, 210, 215, 216, 218, 252, 255, 276, 290, 302], "ζ = 1/2*": [45, 47, 57, 63, 78, 79, 96, 97, 113, 135, 164, 185, 211, 214, 218, 223, 253, 256, 280, 288, 296], "ζ = 3/4*": [51, 54, 59, 70, 71, 82, 87, 88, 104, 133, 172, 184, 209, 213, 223, 230, 252, 255, 282, 289, 299], "ζ = 1": [53, 53, 62, 71, 71, 80, 80, 85, 98, 125, 174, 195, 208, 208, 226, 238, 251, 251, 285, 285, 308]}, "(ζ, ζ, 0)": {"ζ = 0": [0, 0, 0, 71, 73, 85, 98, 99, 115, 128, 177, 199, 207, 213, 215, 220, 249, 255, 273, 295, 303], "ζ = 1/8*": [18, 26, 32, 71, 74, 80, 95, 100, 116, 128, 175, 196, 208, 213, 217, 219, 250, 256, 274, 293, 302], "ζ = 1/4*": [32, 46, 53, 66, 72, 76, 86, 101, 117, 132, 173, 191, 209, 214, 218, 219, 253, 256, 277, 290, 297], "ζ = 3/8*": [38, 51, 57, 61, 70, 73, 80, 99, 118, 142, 176, 187, 207, 217, 218, 222, 254, 256, 278, 285, 296], "ζ = 1/2": [36, 49, 55, 56, 69, 70, 87, 95, 119, 147, 178, 185, 205, 216, 220, 224, 253, 257, 276, 282, 299]}, "(0, 0, ζ)": {"ζ = 0": [0, 0, 0, 71, 71, 87, 98, 98, 118, 128, 177, 199, 207, 207, 220, 241, 249, 249, 273, 273, 312], "ζ = 1/4*": [17, 17, 26, 71, 71, 84, 96, 96, 115, 129, 178, 195, 207, 207, 222, 240, 250, 250, 275, 275, 311], "ζ = 1/2*": [34, 34, 49, 72, 72, 78, 89, 89, 108, 130, 180, 191, 208, 208, 225, 238, 250, 250, 279, 279, 310], "ζ = 3/4*": [47, 47, 63, 72, 72, 77, 82, 82, 102, 127, 176, 193, 208, 208, 226, 238, 251, 251, 283, 283, 309], "ζ = 1": [53, 53, 62, 71, 71, 80, 80, 85, 98, 125, 174, 195, 208, 208, 226, 238, 251, 251, 285, 285, 308]}}, "density_of_states": {"bin_width_cm-1": 20, "percent_of_modes": [0, 3, 9, 14, 11, 5, 3, 2, 5, 5, 13, 6, 10, 3, 10, 1]}, "mean_frequency_cm-1": 161, "mean_frequency_by_element_cm-1": {"Mg": 248, "In": 126, "Ga": 177, "Se": 144}, "debye_temperature_of_the_mean_frequency_K": 309, "widest_gap_cm-1": 16, "branch_groups": [{"branches": 10, "range_cm-1": [0, 154], "kinetic_energy_percent": {"Se": 65, "In": 18, "Ga": 12}}, {"branches": 2, "range_cm-1": [161, 199], "kinetic_energy_percent": {"Se": 90}}, {"branches": 4, "range_cm-1": [205, 241], "kinetic_energy_percent": {"Se": 60, "In": 27, "Ga": 12}}, {"branches": 2, "range_cm-1": [249, 257], "kinetic_energy_percent": {"Ga": 55, "Se": 39}}, {"branches": 3, "range_cm-1": [273, 312], "kinetic_energy_percent": {"Mg": 77, "Se": 19}}], "zero_point_energy_meV_per_atom": 30.0, "vibrational_free_energy_meV_per_atom": {"50 K": 29, "100 K": 24, "200 K": 2, "298 K": -31, "600 K": -175, "1000 K": -424}, "vibrational_entropy_J_per_K_mol_atoms": {"50 K": 5.6, "100 K": 14.1, "200 K": 27.5, "298 K": 36.5, "600 K": 53.4, "1000 K": 66.0}, "isochoric_heat_capacity_J_per_K_mol_atoms": {"50 K": 8.7, "100 K": 16.1, "200 K": 21.8, "298 K": 23.4, "600 K": 24.6, "1000 K": 24.8}, "isochoric_specific_heat_at_298_K_J_per_g_K": 0.313, "mean_on_site_force_constant_N_per_m": {"Mg": 97, "In": 146, "Ga": 159, "Se": 123}, "rms_displacement_along_one_axis_at_298_K_Å": {"Mg": 0.125, "In": 0.116, "Ga": 0.117, "Se": 0.116}, "rms_displacement_along_one_axis_at_0_K_Å": {"Mg": 0.061, "In": 0.042, "Ga": 0.046, "Se": 0.046}, "rms_displacement_by_axis_at_298_K_Å": {"Mg": {"c": 0.132, "perpendicular to c": 0.12}, "In": {"c": 0.119, "perpendicular to c": 0.114}, "Ga": {"c": 0.105, "perpendicular to c": 0.122}, "Se": {"c": 0.116, "perpendicular to c": 0.116}}}, "ground_state": {"method": "r²SCAN+rVV10", "program": "dft", "energy_above_hull_meV_per_atom": 7, "magnetic_order": "none"}, "notes_on_the_results": {"notes": ["For the interpolation, each force constant, apart from the dipoles' part, which is summed by Ewald's method, is shared among its pair's periodic images, with weights that fall as the seventh power of their distance, and the shares are then adjusted to meet Born and Huang's conditions of rotational invariance and zero stress. That leaves the modes at the superlattice's own wavevectors as they were calculated.", "The zone's boundary is listed only where a wave doubles the cell. The softest mode there has 55% of its kinetic energy on Se, 25% on In and 16% on Ga.", "The dispersion's lines are in the reciprocal axes of the conventional cell, and run from Γ up to the wave that doubles the primitive cell. A point with * is interpolated, which is least sure for the lowest branches, and can make a real mode imaginary, or an imaginary one real. At ζ = 0 the longitudinal modes have their shift for that direction."]}, "run_times": {"this_property": ["r²SCAN+rVV10 single point, 13 runs (7 atoms, 128 k-points): 15 to 26 s each on 4 vCPUs (AMD EPYC), summing to 4.8 min.", "r²SCAN+rVV10 single point, 38 runs (14 atoms, 64 k-points): 9 to 28 s each on 16 vCPUs, summing to 9.7 min.", "r²SCAN DFPT permittivity and Born charges with their ground state (7 atoms, 75 k-points, further k-points of its own for the field's response): 22 s on 16 vCPUs (AMD EPYC).", "phonopy, phonon spectrum and thermal properties from given force constants (7 atoms): 3 s on 4 vCPUs (AMD EPYC).", "phonopy, phonon spectrum and thermal properties from given force constants (7 atoms): 7 s on 1 vCPU (Intel Xeon).", "phonopy, phonon density of states from given force constants (7 atoms): 3 s on 1 vCPU (Intel Xeon).", "phonopy, phonon dispersion from given force constants (7 atoms): 1 s on 1 vCPU (Intel Xeon).", "Together these used 3.0 vCPU-hours."]}}